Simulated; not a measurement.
{"molecule": "Ta(CH2SiMe3)Cl4", "what": "How tetrachloro(trimethylsilylmethyl)tantalum ionises, takes up an electron and breaks into ions, in the gas", "formula": "C4H11Cl4SiTa", "ligands": {"CH2SiMe3": "trimethylsilylmethyl"}, "about": "Each species is calculated as one molecule in vacuum, in its lowest form found. Molecules are chosen to fill series, and some have never been made.", "series": ["The ions of TaCl4X, in the gas", "Ions by the loss of X from TaCl4X, in the gas", "Ions by the loss of Cl from TaCl4X, in the gas"], "method": {"program": "PySCF 2.15.1, with density fitting. Our own code converges most of its orbitals, by direct minimisation, moves the atoms, and does some of its sums in a faster order.", "structures": "Relaxed in ωB97X-D3(BJ) and def2-TZVP (def2-SVP on C and H past 12 atoms), with core potentials beyond Kr, and with diffuse s and p functions for an anion. Differences of its forces gave the harmonic vibrations. Hirshfeld's charges and spins rest on spherical, spin-restricted Hartree–Fock atoms in their ground configurations, with fractional fillings.", "search": "A neutral's shapes, conformers and spins were searched with the learned potential OrbMol-v2, and then with DFT. Each ion was relaxed in its likely spins, first in def2-SVP, from the neutral's structure, from forms that the potential proposed and, with up to 8 atoms, from stretched and bent ones. It's the lowest form that any start reached, even if its bonds changed. Other isomers weren't searched for, and may lie lower.", "energies": "Differences of single points on those structures, with all electrons and scalar relativity (X2C), in x2c-TZVPPall with diffuse s, p and d functions (on H, x2c-TZVPall with a diffuse s). Each electronic state is the lowest found in ωB97X-D3(BJ), and the other methods start from it. Open shells are unrestricted, and so is a singlet where that was found to lower it. The main method is ωB97M-V, whose VV10 term is added after convergence, and B2GP-PLYP is a double hybrid. Each species has the spin that is lowest in ωB97M-V, unless all three other functionals put another lower. PBE0, and r²SCAN more so, tend to spread a hole or an extra electron too widely, which makes such ions too stable. An anion counts only if it holds its electron, in ωB97M-V and at its own structure, since the energy of one that doesn't depends on the basis.", "shared_terms": "Every method's value includes the same spin–orbit shift, from two-component X2C with Boettger's screening, in a split-valence basis, with 30% exact and 70% non-collinear Slater exchange, whose spin part is scaled where a transition metal's spin would otherwise change. In tests that scaling itself lowered a state by up to 0.14 eV (2% of an ionisation energy), and which states had it isn't recorded. The shift can also miss much of a degenerate level's lowering, which matters most in small radicals of heavy metals. Adiabatic values and thresholds are for 0 K, with the same unscaled zero-point energies. Vertical ones have none. An affinity is positive where the anion lies below the neutral.", "neutrals_whose_search_was_refined_in_PBE0-D3(BJ)_in_dft": ["Ta(CH2SiMe3)Cl4", "TaCl4", "CH2SiMe3"]}, "checks_against_measurements": ["On 24 measured vertical ionisation energies of transition metals' compounds (d⁰ and d¹⁰ halides and oxides, metallocenes and two carbonyls), ωB97M-V is off by a mean of 0.22 eV (2.3%), which passes the limit of 5% that was set beforehand, as do its trends. It had no case like this one, so this counts as unchecked.", "On 23 measured adiabatic ionisation energies of transition metals' compounds (small oxides, carbonyls, Cp compounds and three monofluorides), ωB97M-V is off by a mean of 0.22 eV (2.9%), which passes the limit of 5% that was set beforehand, as do its trends. It had no case like this one, so this counts as unchecked.", "On 36 measured adiabatic electron affinities of transition metals' compounds (mostly oxides and carbonyls, with only two halides), ωB97M-V is off by a mean of 0.20 eV (9.8%), which passes the limit of 12% that was set beforehand, as do its trends. It had no case like this one, so this counts as unchecked.", "On 14 measured vertical detachment energies (two thirds of them of metal halides' closed-shell anions), ωB97M-V is off by a mean of 0.13 eV (2.7%), but that is too few to judge. It gave no value for 1 more. Its mean signed error is -2.0%, and its largest is 0.22 eV. Its differences between related molecules are 17% off, and 5 of the 5 that are clearly not zero have the right sign. The other methods' mean errors are PBE0-D3(BJ) 11.1% on 14, r²SCAN-D4 15.0% on 14, B2GP-PLYP-D3(BJ) 5.4% on 14, CCSD(T) 1.2% on 14.", "On 16 measured thresholds of dissociative ionisation (of halomethanes, three hydrides and three carbonyls), ωB97M-V is off by a mean of 0.25 eV (2.1%), which passes the limit of 3% that was set beforehand, as do its trends. It had no case like this one, so this counts as unchecked.", "Vertical affinities and the other thresholds have no check of their own."], "check_of_the_search": "120 of these molecules, of up to 25 atoms, were drawn at random and calculated again from other starts, with twice the search. Of 63 main-group ones, 59 kept their ionisation energies and adiabatic affinity within 0.05 eV (about 0.5% of an ionisation energy), and in 1 a value changed by over 0.2 eV or only one search found the ion. Of 57 with a transition metal, 54 kept their ionisation energies and adiabatic affinity within 0.05 eV (about 0.5% of an ionisation energy), and in none a value changed by over 0.2 eV or only one search found the ion.", "check_in_a_second_code": "Psi4 1.11 repeated ωB97M-V's single points for 56 small molecules drawn at random, from its own first guess and with no search for the electronic state. Of 99 adiabatic ionisation energies and affinities, 88 agree within 0.02 eV (about 0.2% of an ionisation energy, or 1% of an affinity), and 9 differ by over 0.1 eV. In 8 of those Psi4's total energies are the higher, as they would be if it stopped in a higher state. The median difference is 0.3 meV. ", "doubts": ["Some of these results are doubtful; see the notes after them."], "ionisation": {"vertical_ionisation_energy": {"eV": {"ωB97M-V": 10.26, "PBE0-D3(BJ)": 9.91, "r²SCAN-D4": 9.65, "B2GP-PLYP-D3(BJ)": 10.15}, "agreement": "They agree on its sign, and span 0.61 eV (6% of ωB97M-V's).", "of_which_eV": {"spin–orbit": 0.0}}, "adiabatic_ionisation_energy": {"eV": {"ωB97M-V": 9.12, "PBE0-D3(BJ)": 8.93, "r²SCAN-D4": 8.78, "B2GP-PLYP-D3(BJ)": 9.05}, "agreement": "They agree on its sign, and span 0.34 eV (4% of ωB97M-V's).", "of_which_eV": {"zero-point": -0.04, "spin–orbit": 0.01}}, "the_ion's_relaxation_from_the_neutral's_structure_in_ωB97M-V_eV": -1.11, "the_orbital_that_is_emptied_in_ωB97M-V": {"percent_on": {"C 2p": 61, "Cl 3p": 12, "Ta 5d": 10, "Si 3p": 8, "H 1s": 4}, "rms_radius_Å": 2.2, "without_that_electron_it_is_a": "doublet"}}, "attachment": {"vertical_electron_affinity": {"eV": {"ωB97M-V": 2.04, "PBE0-D3(BJ)": 1.88, "r²SCAN-D4": 1.74, "B2GP-PLYP-D3(BJ)": 1.81}, "agreement": "They agree on its sign, and span 0.30 eV (15% of ωB97M-V's).", "of_which_eV": {"spin–orbit": 0.1}}, "adiabatic_electron_affinity": {"eV": {"ωB97M-V": 2.34, "PBE0-D3(BJ)": 2.12, "r²SCAN-D4": 2.01, "B2GP-PLYP-D3(BJ)": 2.09}, "agreement": "They agree on its sign, and span 0.33 eV (14% of ωB97M-V's).", "of_which_eV": {"zero-point": 0.05, "spin–orbit": 0.07}}, "anion's_vertical_detachment_energy": {"eV": {"ωB97M-V": 2.64, "PBE0-D3(BJ)": 2.42, "r²SCAN-D4": 2.27, "B2GP-PLYP-D3(BJ)": 2.36}, "agreement": "They agree on its sign, and span 0.37 eV (14% of ωB97M-V's).", "of_which_eV": {"spin–orbit": 0.08}}, "the_ion's_relaxation_from_the_neutral's_structure_in_ωB97M-V_eV": -0.28, "the_extra_electron's_orbital_in_the_relaxed_anion_in_ωB97M-V": {"percent_on": {"Ta 5d": 73, "Cl 3p": 18, "beyond the free atoms' filled and partly filled shells": 6}, "rms_radius_Å": 1.7, "without_that_electron_it_is_a": "singlet"}}, "breaking": {"a_threshold_is": "The least energy that an electron has to bring, for two parts at rest in their lowest forms. An ion can appear later than that, since no barrier or rate of breaking is calculated, and attachment happens only at the molecule's resonances, which aren't calculated either. A negative threshold means that the step gives out energy. To break a bond into neutrals or an ion pair, an electron usually has to excite the molecule first, which can take several eV more than the energy given. Only the breaks that are listed were calculated, and another, such as one within a ligand or the loss of H2 or HX, may need less.", "breaks": [{"parts": [{"species": "TaCl4", "name": "tantalum tetrachloride", "spins": {"TaCl4": "doublet", "TaCl4⁺": "singlet", "TaCl4⁻": "triplet"}, "in_ωB97M-V_eV": {"adiabatic ionisation energy": 7.26, "adiabatic electron affinity": 1.92}}, {"species": "CH2SiMe3", "name": "trimethylsilylmethyl radical", "spins": {"CH2SiMe3": "doublet", "CH2SiMe3⁺": "singlet", "CH2SiMe3⁻": "singlet"}, "in_ωB97M-V_eV": {"adiabatic ionisation energy, to CH2SiMe3⁺ (rearranged)": 6.34, "adiabatic electron affinity": 0.87}, "notes": ["CH2SiMe3⁺ has 1 new C–C contact at a bonding distance (1.57 Å).", "In the search's def2-SVP, the lowest form with the neutral's bonds is a triplet 3.3 eV higher, which may not be a minimum."]}], "thresholds": [{"bond dissociation energy at 0 K": "Ta(CH2SiMe3)Cl4 → TaCl4 + CH2SiMe3", "eV": {"ωB97M-V": 2.55, "PBE0-D3(BJ)": 2.59, "r²SCAN-D4": 2.5, "B2GP-PLYP-D3(BJ)": 2.76}, "agreement": "They agree on its sign, and span 0.26 eV (10% of ωB97M-V's).", "of_which_eV": {"zero-point": -0.14, "spin–orbit": -0.01}}, {"dissociative ionisation": "e⁻ + Ta(CH2SiMe3)Cl4 → TaCl4⁺ + CH2SiMe3 + 2 e⁻", "eV": {"ωB97M-V": 9.81, "PBE0-D3(BJ)": 9.72, "r²SCAN-D4": 9.52, "B2GP-PLYP-D3(BJ)": 9.79}, "agreement": "They agree on its sign, and span 0.29 eV (3% of ωB97M-V's).", "of_which_eV": {"zero-point": -0.12, "spin–orbit": 0.01}, "dissociation_energy_of_Ta(CH2SiMe3)Cl4⁺_into_these_in_ωB97M-V_eV": 0.68}, {"dissociative ionisation": "e⁻ + Ta(CH2SiMe3)Cl4 → TaCl4 + CH2SiMe3⁺ (rearranged) + 2 e⁻", "eV": {"ωB97M-V": 8.89, "PBE0-D3(BJ)": 8.97, "r²SCAN-D4": 9.06, "B2GP-PLYP-D3(BJ)": 9.22}, "agreement": "They agree on its sign, and span 0.33 eV (4% of ωB97M-V's).", "of_which_eV": {"zero-point": -0.01, "spin–orbit": -0.01}, "dissociation_energy_of_Ta(CH2SiMe3)Cl4⁺_into_these_in_ωB97M-V_eV": -0.23}, {"dissociative attachment": "e⁻ + Ta(CH2SiMe3)Cl4 → TaCl4⁻ + CH2SiMe3", "eV": {"ωB97M-V": 0.63, "PBE0-D3(BJ)": 0.8, "r²SCAN-D4": 0.8, "B2GP-PLYP-D3(BJ)": 1.02}, "agreement": "They agree on its sign, and span 0.39 eV (62% of ωB97M-V's).", "of_which_eV": {"zero-point": -0.17, "spin–orbit": -0.03}, "dissociation_energy_of_Ta(CH2SiMe3)Cl4⁻_into_these_in_ωB97M-V_eV": 2.97}, {"dissociative attachment": "e⁻ + Ta(CH2SiMe3)Cl4 → TaCl4 + CH2SiMe3⁻", "eV": {"ωB97M-V": 1.68, "PBE0-D3(BJ)": 1.87, "r²SCAN-D4": 1.81, "B2GP-PLYP-D3(BJ)": 1.98}, "agreement": "They agree on its sign, and span 0.30 eV (18% of ωB97M-V's).", "of_which_eV": {"zero-point": -0.2, "spin–orbit": -0.01}, "dissociation_energy_of_Ta(CH2SiMe3)Cl4⁻_into_these_in_ωB97M-V_eV": 4.02}, {"ion pair": "e⁻ + Ta(CH2SiMe3)Cl4 → TaCl4⁻ + CH2SiMe3⁺ (rearranged) + e⁻", "eV": {"ωB97M-V": 6.97, "PBE0-D3(BJ)": 7.18, "r²SCAN-D4": 7.36, "B2GP-PLYP-D3(BJ)": 7.48}, "agreement": "They agree on its sign, and span 0.51 eV (7% of ωB97M-V's).", "of_which_eV": {"zero-point": -0.04, "spin–orbit": -0.03}}]}, {"parts": [{"species": "Ta(CH2SiMe3)Cl3", "name": "trichloro(trimethylsilylmethyl)tantalum", "spins": {"Ta(CH2SiMe3)Cl3": "doublet", "Ta(CH2SiMe3)Cl3⁺": "singlet", "Ta(CH2SiMe3)Cl3⁻": "triplet"}, "in_ωB97M-V_eV": {"adiabatic ionisation energy": 6.5, "adiabatic electron affinity": 1.52}}, {"species": "Cl", "name": "chlorine atom", "spins": {"Cl": "doublet", "Cl⁺": "triplet", "Cl⁻": "singlet"}, "in_ωB97M-V_eV": {"adiabatic ionisation energy": 12.99, "adiabatic electron affinity": 3.59}}], "thresholds": [{"bond dissociation energy at 0 K": "Ta(CH2SiMe3)Cl4 → Ta(CH2SiMe3)Cl3 + Cl", "eV": {"ωB97M-V": 3.84, "PBE0-D3(BJ)": 3.92, "r²SCAN-D4": 4.04, "B2GP-PLYP-D3(BJ)": 4.03}, "agreement": "They agree on its sign, and span 0.20 eV (5% of ωB97M-V's).", "of_which_eV": {"zero-point": -0.08, "spin–orbit": -0.07}}, {"dissociative ionisation": "e⁻ + Ta(CH2SiMe3)Cl4 → Ta(CH2SiMe3)Cl3⁺ + Cl + 2 e⁻", "eV": {"ωB97M-V": 10.34, "PBE0-D3(BJ)": 10.27, "r²SCAN-D4": 10.3, "B2GP-PLYP-D3(BJ)": 10.31}, "agreement": "They agree on its sign, and span 0.07 eV (1% of ωB97M-V's).", "of_which_eV": {"zero-point": -0.07, "spin–orbit": -0.06}, "dissociation_energy_of_Ta(CH2SiMe3)Cl4⁺_into_these_in_ωB97M-V_eV": 1.21}, {"dissociative ionisation": "e⁻ + Ta(CH2SiMe3)Cl4 → Ta(CH2SiMe3)Cl3 + Cl⁺ + 2 e⁻", "eV": {"ωB97M-V": 16.83, "PBE0-D3(BJ)": 16.89, "r²SCAN-D4": 17.07, "B2GP-PLYP-D3(BJ)": 16.91}, "agreement": "They agree on its sign, and span 0.24 eV (1% of ωB97M-V's).", "of_which_eV": {"zero-point": -0.08, "spin–orbit": -0.04}, "dissociation_energy_of_Ta(CH2SiMe3)Cl4⁺_into_these_in_ωB97M-V_eV": 7.7}, {"dissociative attachment": "e⁻ + Ta(CH2SiMe3)Cl4 → Ta(CH2SiMe3)Cl3⁻ + Cl", "eV": {"ωB97M-V": 2.32, "PBE0-D3(BJ)": 2.52, "r²SCAN-D4": 2.69, "B2GP-PLYP-D3(BJ)": 2.67}, "agreement": "They agree on its sign, and span 0.37 eV (16% of ωB97M-V's).", "of_which_eV": {"zero-point": -0.13, "spin–orbit": -0.09}, "dissociation_energy_of_Ta(CH2SiMe3)Cl4⁻_into_these_in_ωB97M-V_eV": 4.66}, {"dissociative attachment": "e⁻ + Ta(CH2SiMe3)Cl4 → Ta(CH2SiMe3)Cl3 + Cl⁻", "eV": {"ωB97M-V": 0.25, "PBE0-D3(BJ)": 0.4, "r²SCAN-D4": 0.47, "B2GP-PLYP-D3(BJ)": 0.52}, "agreement": "They agree on its sign, and span 0.27 eV (108% of ωB97M-V's).", "of_which_eV": {"zero-point": -0.08, "spin–orbit": -0.03}, "dissociation_energy_of_Ta(CH2SiMe3)Cl4⁻_into_these_in_ωB97M-V_eV": 2.6}, {"ion pair": "e⁻ + Ta(CH2SiMe3)Cl4 → Ta(CH2SiMe3)Cl3⁺ + Cl⁻ + e⁻", "eV": {"ωB97M-V": 6.75, "PBE0-D3(BJ)": 6.75, "r²SCAN-D4": 6.73, "B2GP-PLYP-D3(BJ)": 6.8}, "agreement": "They agree on its sign, and span 0.07 eV (1% of ωB97M-V's).", "of_which_eV": {"zero-point": -0.07, "spin–orbit": -0.02}}]}], "notes": ["In ωB97M-V the lowest dissociative ionisation here is e⁻ + Ta(CH2SiMe3)Cl4 → TaCl4 + CH2SiMe3⁺ (rearranged) + 2 e⁻, at 8.89 eV. It's the lowest in the other methods too.", "Of the thresholds given, the lowest whose ion keeps its own bonds is e⁻ + Ta(CH2SiMe3)Cl4 → TaCl4⁺ + CH2SiMe3 + 2 e⁻, at 9.81 eV.", "In ωB97M-V the form found of Ta(CH2SiMe3)Cl4⁺ lies 0.23 eV above TaCl4 and CH2SiMe3⁺ (rearranged), so it's at best metastable, and a loose complex of those would be lower.", "In ωB97M-V the lowest dissociative attachment here is e⁻ + Ta(CH2SiMe3)Cl4 → Ta(CH2SiMe3)Cl3 + Cl⁻, at 0.25 eV. It's the lowest in the other methods too."]}, "structures": [{"species": "Ta(CH2SiMe3)Cl4", "spin": "singlet", "in_ωB97X-D3(BJ)": {"parts": [{"part": "Ta", "count": 1, "Hirshfeld_charge_e": 0.62}, {"part": "CH2SiMe3", "count": 1, "distances_Å": {"Ta–C": 2.085}, "Hirshfeld_charge_e": -0.06}, {"part": "Cl", "count": 1, "distances_Å": {"Ta–Cl": 2.28}, "Hirshfeld_charge_e": -0.13}, {"part": "Cl", "count": 2, "distances_Å": {"Ta–Cl": 2.319}, "Hirshfeld_charge_e": -0.15}, {"part": "Cl", "count": 1, "distances_Å": {"Ta–Cl": 2.297}, "Hirshfeld_charge_e": -0.13}], "angles_degrees": {"C–Ta–Cl": [89, 114, 117], "Cl–Ta–Cl": [89, 92, 129, 177]}, "zero_point_energy_eV": 3.93, "atoms_Å": "Ta 0.000 0.000 0.000; C -4.583 -1.330 1.325; Si -2.762 -1.032 1.640; C -2.558 0.287 2.946; C -1.943 -2.626 2.160; C -2.039 -0.436 -0.014; H -4.733 -2.093 0.544; H -5.087 -0.406 1.000; H -5.081 -1.682 2.242; H -2.989 1.245 2.614; H -3.080 -0.020 3.867; H -1.502 0.462 3.198; H -0.879 -2.488 2.401; H -2.012 -3.386 1.366; H -2.444 -3.026 3.057; H -2.230 -1.232 -0.751; H -2.598 0.471 -0.299; Cl 0.808 0.716 -2.009; Cl -0.515 2.169 0.639; Cl 1.117 -0.296 1.984; Cl 0.428 -2.214 -0.542"}}, {"species": "Ta(CH2SiMe3)Cl4⁺", "spin": "doublet", "⟨S²⟩_in_ωB97M-V": 0.75, "starts_relaxed": {"by the learned potential": 27, "by DFT": 3}, "in_ωB97X-D3(BJ)": {"parts": [{"part": "Ta", "count": 1, "Hirshfeld_charge_e": 0.68, "Hirshfeld_spin": 0.12}, {"part": "CH2SiMe3", "count": 1, "distances_Å": {"Ta–C": 2.484}, "Hirshfeld_charge_e": 0.3, "Hirshfeld_spin": 0.76}, {"part": "Cl", "count": 2, "distances_Å": {"Ta–Cl": 2.234}, "Hirshfeld_charge_e": 0.01, "Hirshfeld_spin": 0.01}, {"part": "Cl", "count": 2, "distances_Å": {"Ta–Cl": 2.236}, "Hirshfeld_charge_e": 0.01, "Hirshfeld_spin": 0.06}], "angles_degrees": {"C–Ta–Cl": [79, 85, 87, 174], "Cl–Ta–Cl": [96, 97, 117, 118, 121]}, "zero_point_energy_eV": 3.89, "atoms_Å": "Ta 0.000 0.000 0.000; C -3.375 0.164 1.945; Si -1.978 0.953 2.878; C -2.470 2.672 3.470; C -1.383 -0.086 4.295; C -0.481 1.580 1.856; H -4.167 -0.052 2.682; H -3.115 -0.793 1.471; H -3.808 0.833 1.187; H -1.668 3.180 4.023; H -2.813 3.316 2.648; H -3.316 2.509 4.162; H -2.127 -0.009 5.105; H -0.424 0.276 4.698; H -1.282 -1.153 4.052; H -0.610 2.466 1.216; H 0.413 1.707 2.484; Cl -1.808 0.902 -0.954; Cl -0.174 -1.643 1.503; Cl 1.879 1.212 0.043; Cl 0.599 -1.284 -1.729"}}, {"species": "Ta(CH2SiMe3)Cl4⁻", "spin": "doublet", "⟨S²⟩_in_ωB97M-V": 0.75, "starts_relaxed": {"by the learned potential": 27, "by DFT": 2}, "in_ωB97X-D3(BJ)": {"parts": [{"part": "Ta", "count": 1, "Hirshfeld_charge_e": 0.45, "Hirshfeld_spin": 0.78}, {"part": "CH2SiMe3", "count": 1, "distances_Å": {"Ta–C": 2.128}, "Hirshfeld_charge_e": -0.34, "Hirshfeld_spin": 0.05}, {"part": "Cl", "count": 1, "distances_Å": {"Ta–Cl": 2.348}, "Hirshfeld_charge_e": -0.27, "Hirshfeld_spin": 0.04}, {"part": "Cl", "count": 2, "distances_Å": {"Ta–Cl": 2.417}, "Hirshfeld_charge_e": -0.31, "Hirshfeld_spin": 0.07}, {"part": "Cl", "count": 1, "distances_Å": {"Ta–Cl": 2.349}, "Hirshfeld_charge_e": -0.22, "Hirshfeld_spin": 0.0}], "angles_degrees": {"C–Ta–Cl": [90, 109, 117], "Cl–Ta–Cl": [90, 134, 179]}, "zero_point_energy_eV": 3.884, "atoms_Å": "Ta 0.000 0.000 0.000; C -4.640 -1.326 1.306; Si -2.794 -1.002 1.540; C -2.620 0.292 2.886; C -2.008 -2.611 2.098; C -2.086 -0.414 -0.080; H -4.808 -2.093 0.531; H -5.162 -0.407 0.990; H -5.106 -1.679 2.242; H -3.054 1.251 2.561; H -3.136 -0.035 3.805; H -1.562 0.479 3.125; H -0.940 -2.475 2.322; H -2.080 -3.373 1.306; H -2.511 -2.994 3.002; H -2.283 -1.208 -0.823; H -2.641 0.499 -0.360; Cl 0.702 0.706 -2.127; Cl -0.487 2.286 0.616; Cl 1.089 -0.314 2.058; Cl 0.478 -2.294 -0.593"}}], "notes_on_the_results": {"doubts": ["The singlet of TaCl4⁻ lies too close to its triplet to be sure of its spin.", "The singlet of Ta(CH2SiMe3)Cl3⁻ lies too close to its triplet to be sure of its spin."]}, "run_times": ["ωB97X-D3(BJ) relaxations of a neutral species, with its vibrations, and its single points in four functionals and with spin–orbit coupling, and its ions at that structure, its Hartree–Fock orbitals and its dipole in small fields, in PySCF, 2 runs (20 to 21 atoms): 1,941 to 3,448 s each on 16 vCPUs (AMD EPYC).", "search over the ions' shapes, conformers and spins, with the learned potential OrbMol-v2, 4 runs (5 to 21 atoms): 27 to 232 s each on 4 vCPUs (AMD EPYC, Intel Xeon).", "ωB97X-D3(BJ) relaxations of a cation, with its vibrations, and its single points in four functionals and with spin–orbit coupling, in PySCF, 2 runs (20 to 21 atoms): 1,297 to 3,050 s each on 16 vCPUs (AMD EPYC).", "ωB97X-D3(BJ) relaxations of an anion, with its vibrations, and its single points in four functionals and with spin–orbit coupling, in PySCF, 2 runs (20 to 21 atoms): 2,184 to 6,860 s each on 16 vCPUs (AMD EPYC, Intel Xeon).", "ωB97X-D3(BJ) relaxations of a neutral species, with its vibrations, and its single points in four functionals and with spin–orbit coupling, and its ions at that structure, its Hartree–Fock orbitals and its dipole in small fields, in PySCF (5 atoms): 790 s on 8 vCPUs (AMD EPYC).", "ωB97X-D3(BJ) relaxations of a cation, with its vibrations, and its single points in four functionals and with spin–orbit coupling, in PySCF (5 atoms): 286 s on 8 vCPUs (AMD EPYC).", "ωB97X-D3(BJ) relaxations of an anion, with its vibrations, and its single points in four functionals and with spin–orbit coupling, in PySCF (5 atoms): 1,325 s on 8 vCPUs (AMD EPYC).", "ωB97X-D3(BJ) relaxations of a neutral species, with its vibrations, and its single points in four functionals and with spin–orbit coupling, and its ions at that structure, its Hartree–Fock orbitals and its dipole in small fields, in PySCF, 2 runs (1 to 16 atoms): 20 to 554 s each on 4 vCPUs (AMD EPYC).", "ωB97X-D3(BJ) relaxations of a cation, with its vibrations, and its single points in four functionals and with spin–orbit coupling, in PySCF, 2 runs (1 to 16 atoms): 14 to 378 s each on 4 vCPUs (AMD EPYC).", "ωB97X-D3(BJ) relaxations of an anion, with its vibrations, and its single points in four functionals and with spin–orbit coupling, in PySCF, 2 runs (1 to 16 atoms): 13 to 624 s each on 4 vCPUs (AMD EPYC).", "search over shapes, conformers and spins, with the learned potential OrbMol-v2 (20 atoms): 38 s on 4 vCPUs (AMD EPYC)."]}